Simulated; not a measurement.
{"material": "amorphous Al₅₉Si₂₄Li₁₇ oxide", "nominal_atomic_percent": {"Al": 24.08, "Li": 6.94, "O": 59.18, "Si": 9.8}, "how_its_cells_were_made": "The learned potential PET-MAD-S 1.6 cooled 6 melts of about 101 atoms (starting temperature 4000 to 4300 K) at 110 to 120 K/ps, with its pressure corrected to DFT's, to 45% of their starting temperature, and then to 300 K in a few ps. VASP, in r²SCAN+rVV10 without spin, then relaxed each glass's atoms and volume at 0 K. Springs kept the hot anions from pairing. So fast a quench leaves more disorder than a real glass has, and the composition may really crystallise or unmix.", "cell": "Number 1 of 6. One cell's values scatter about the glass's.", "atoms_in_the_cell": {"Al": 25, "Li": 7, "O": 61, "Si": 10}, "structure": {"method": "A learned potential's quench, last relaxed in r²SCAN+rVV10 by our DFT code.", "cubic_cell_side_angstrom": 10.509, "positions_angstrom": {"Al": [[1.97, 8.45, 5.94], [10.08, 7.01, 6.04], [4.79, 6.69, 10.06], [3.26, 3.57, 5.6], [6.33, 3.76, 5.13], [8.52, 6.64, 3.95], [0.57, 8.17, 8.82], [3.31, 0.84, 5.97], [3.99, 2.53, 3.21], [5.17, 9.24, 5.26], [1.46, 6.18, 3.93], [4.1, 1.89, 8.41], [3.16, 9.4, 8.73], [2.0, 7.26, 1.1], [9.99, 0.84, 8.66], [0.11, 8.73, 3.42], [4.07, 5.31, 2.14], [1.53, 4.1, 2.14], [0.92, 0.93, 2.48], [3.67, 8.0, 3.61], [0.92, 3.02, 4.59], [7.95, 7.3, 0.76], [5.69, 9.12, 10.29], [1.84, 5.15, 7.11], [7.07, 1.97, 2.01]], "Li": [[7.33, 3.36, 7.89], [5.17, 0.06, 3.06], [10.15, 3.37, 7.34], [0.32, 5.59, 10.37], [7.92, 9.67, 2.98], [7.54, 0.08, 6.89], [9.74, 2.64, 1.05]], "O": [[9.83, 2.49, 5.02], [2.65, 0.65, 2.13], [10.15, 6.14, 4.45], [1.92, 8.58, 7.79], [3.47, 6.28, 3.47], [8.22, 6.99, 5.75], [4.86, 10.12, 0.96], [3.78, 2.39, 6.78], [3.05, 8.54, 1.91], [0.65, 2.63, 2.77], [0.47, 8.73, 1.64], [8.89, 6.32, 10.15], [7.25, 4.98, 4.11], [8.06, 6.24, 2.2], [7.44, 7.15, 8.18], [1.18, 7.25, 10.1], [1.22, 5.96, 2.08], [1.72, 4.46, 3.99], [7.45, 1.37, 0.44], [6.57, 9.02, 6.33], [6.63, 10.03, 9.21], [2.9, 2.62, 9.45], [2.65, 2.14, 4.52], [8.9, 0.17, 5.48], [8.78, 4.7, 7.95], [6.07, 4.22, 6.79], [5.33, 8.7, 3.58], [0.04, 8.72, 5.79], [5.8, 2.04, 8.9], [2.48, 9.97, 10.24], [3.66, 8.33, 5.46], [3.56, 5.06, 6.67], [4.4, 8.29, 9.34], [8.96, 8.29, 3.52], [1.39, 6.56, 6.15], [4.69, 3.67, 4.47], [0.14, 0.55, 7.14], [1.43, 3.65, 6.26], [9.97, 7.09, 7.88], [8.09, 1.1, 3.19], [0.22, 2.33, 9.1], [8.28, 1.29, 8.44], [1.64, 7.98, 4.0], [5.44, 1.86, 2.57], [10.26, 0.63, 1.15], [7.27, 2.32, 5.37], [1.88, 10.3, 5.68], [8.48, 8.98, 0.9], [5.02, 5.53, 8.83], [3.75, 0.22, 7.8], [3.55, 6.26, 0.71], [10.21, 9.66, 9.52], [6.25, 7.5, 0.31], [4.7, 0.37, 5.03], [0.92, 3.81, 0.5], [5.74, 5.06, 1.84], [0.28, 10.48, 3.85], [1.33, 4.72, 8.7], [7.91, 3.54, 1.95], [5.6, 6.68, 6.41], [3.28, 3.72, 2.08]], "Si": [[6.96, 7.5, 6.68], [1.45, 3.3, 9.55], [6.99, 1.08, 9.44], [8.71, 6.17, 8.55], [0.11, 10.39, 5.67], [3.25, 10.01, 1.14], [5.07, 5.39, 7.24], [7.18, 4.86, 2.46], [9.96, 9.62, 0.69], [8.52, 1.57, 4.7]]}}, "density": {"method": "The volume that VASP's r²SCAN+rVV10 gave after the learned potential's quench.", "known_error": "It was 4% from the measured density (root mean square) in 45 oxide glasses and dense films.", "g_per_cm3": 2.83}, "thermal_conductivity": {"method": "Calculated by the harmonic theory of Allen and Feldman, in r²SCAN+rVV10 without spin, by our plane-wave PAW DFT code. That relaxed the cell's atoms again at its volume, to 0.003 eV/Å, and found its force constants by perturbation theory, at 500 eV and Γ. They were interpolated to 4×4×4 wavevectors, with the long-ranged forces of the Born charges. A mode's diffusivity sums its couplings to the others by the heat flux, and we gave that sum's delta function a Gaussian's standard deviation of 1.4 meV, which is four spacings of the lower half of the modes. The modes have Bose–Einstein statistics, and the structure is frozen at every temperature. Anharmonicity, the long free paths of sound waves, any electrons' heat and a film's interfaces are left out.", "known_error": "It usually reads low, and it failed its check on films. For about 55 bulk oxide glasses at room temperature, it gave a median 0.8 of the measured value, and 0.65 to 1.1 for eight in ten. About a quarter of those were measured as diffusivities, which we multiplied by our own heat capacities. For 19 oxide and nitride films the median was 0.8 too, but that range was 0.5 to 1.6, and it predicted the changes between one laboratory's films no better than assuming none. In–Zn and In–Ga–Zn oxides read 0.45 to 0.75, and no oxide of Hf or Zr could be checked. Other temperatures are nearly unchecked, and the cold values can be much lower still, as Si₃N₄'s was at 100 K.", "at_300_k_w_per_m_k": 1.21, "along_x_y_and_z_at_300_k_w_per_m_k": [1.23, 1.16, 1.26], "by_temperature_w_per_m_k": {"100 K": 0.503, "150 K": 0.766, "200 K": 0.963, "250 K": 1.11, "300 K": 1.21, "400 K": 1.35, "500 K": 1.44, "600 K": 1.49}}, "dielectric_response": {"method": "Perturbation theory in r²SCAN+rVV10 by our DFT code, on a shifted 2×2×2 mesh, with the ions' part from the harmonic modes at Γ. One soft mode can dominate that part in a cell.", "known_error": "These weren't themselves checked against measurements. In 356 oxide cells both constants were a median 2% above those of a method in VASP, whose static constant erred by about 25% against measured oxides. That one was 1.6 to 1.8 times too high for five of nine films with much La or Zr, and only 0.4 to 0.6 of the four highest measured constants, those of Nb₂O₅, SrTa₂O₆, LaLuO₃ and a bismuth borate.", "electronic_dielectric_constant": 2.61, "static_dielectric_constant": 8.6, "mean_born_charges_e": {"Al": 2.72, "Li": 1.11, "O": -1.75, "Si": 3.12}}, "run_times": ["r²SCAN+rVV10 relaxation, perturbation theory with a field and Allen–Feldman sums in our DFT code (103 atoms): 370 s on 16 vCPUs (AMD EPYC)."]}